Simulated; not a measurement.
{"formula": "CsNaTlBr3", "space_group": "P2_1/m", "property": "spin–orbit splittings at the band edges", "method": {"name": "r²SCAN with spin–orbit coupling", "program": "dft", "known_error": "In our tests on 11 semiconductors with no atom heavier than tellurium, r²SCAN's split-off energies were typically 5% under the measured ones (in Carrier and Wei, arXiv:cond-mat/0403409), while its gaps are usually too narrow, and its spin splittings have had only one test against measurement (Sakano et al., arXiv:1205.3005)."}, "notes": ["The bands, and so the gap, were made self-consistent with spin–orbit coupling, with no atom moved.", "The crystal has an inversion, which with time reversal keeps every level twofold, so no band's spins are split.", "The ground state's gap with the coupling is from another run, whose band edges were sought in another way.", "Coordinates of k are in the reciprocal axes of the conventional cell.", "The remaining notes are on the crystal's structure and ground state.", "Without spin–orbit coupling, the gap in r²SCAN+rVV10 of a halide of Tl or Pb is typically about 10% too narrow.", "With spin–orbit coupling a gap in r²SCAN+rVV10 is usually too narrow, so it needn't be nearer the real one than the gap without."], "caution": "The crystal's structure or ground state is in some doubt; see the notes after the results.", "structure": {"cell": {"a": 8.379, "b": 5.283, "c": 10.36, "beta": 113}, "sites": [["Cs", "2e", 0.1792, 0.25, 0.2573], ["Na", "2e", 0.1786, 0.25, 0.6336], ["Tl", "2e", 0.5985, 0.25, 0.1147], ["Br", "2e", 0.1511, 0.25, 0.8972], ["Br", "2e", 0.5513, 0.25, 0.7756], ["Br", "2e", 0.8096, 0.25, 0.4663]], "relaxed_in": "r²SCAN+rVV10", "starting_structure": "a calculated one from the Alexandria database"}, "values": {"r²SCAN_gap_without_the_coupling_eV": 3.91, "r²SCAN_gap_with_the_coupling_eV": 3.36, "valence_top_at": "near k = (0, 0.33, 0.5)", "conduction_bottom_at": "zone-boundary point k = (0.5, 0, 0)", "valence_spin_splitting_meV": 0, "valence_spin_splitting_coefficient_α_eV_Å": 0, "conduction_spin_splitting_meV": 0, "conduction_spin_splitting_coefficient_α_eV_Å": 0}, "ground_state": {"method": "r²SCAN+rVV10", "program": "dft", "energy_above_hull_meV_per_atom": 60, "magnetic_order": "none"}, "notes_on_the_results": {"notes": ["Without the coupling, neither edge is a threefold level that lies clear of the other bands, so no split-off energy is given.", "The remaining notes are on the crystal's structure and ground state.", "The crystal's relaxation moved far from the starting structure."]}, "run_times": {"this_property": ["r²SCAN single point, 2 runs (12 atoms): 4 s (24 k-points) and 8 s (100 k-points) on 4 vCPUs (AMD EPYC).", "r²SCAN single point with band energies (12 atoms, 24 k-points, bands at 66 k-points): 16 s on 16 vCPUs (Intel Xeon).", "r²SCAN single point with band energies, 2 runs (12 atoms, 24 k-points): 5 s (bands at 10 k-points) and 7 s (bands at 31 k-points) on 4 vCPUs (AMD EPYC).", "r²SCAN+SOC single point with band energies (12 atoms, 24 k-points, with a search for the band edges over many further k-points): 7 s on 16 vCPUs (AMD EPYC).", "Together these used 7.7 vCPU-minutes."]}}